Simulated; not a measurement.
{"film": "Ni2Al3", "face": "Ni₂Al₃(10-11)", "precursor": "Ni(CH2CHCH2)Cp", "co_reactants": ["Al(CH3CH(CH2)CH3)3"], "abbreviations": {"CH3CH(CH2)CH3": "isobutyl, C4H9", "CpH": "cyclopentadiene, C5H6", "Cp": "cyclopentadienyl, C5H5"}, "about": "A calculated cycle of thermal atomic layer deposition (ALD), in growth on one face of the film itself, so it says nothing of nucleation on another material. Its values are calculated, and use a measurement only where they say so. The precursor and the process may never have been tried, and volatility wasn't calculated. * marks an adsorbed species, (g) a gas and (s) a solid. Formulas show which atoms are joined, and no multiple bonds.", "caveat": "In rev-vdW-DF2's tests of this slab with Cl, CO and an adatom, a finer k-mesh than the energies' moved an energy of adsorption by up to 0.01 eV (0.9%), a wider cell (where the site was the same) by 0.01 eV (0.9%), and more held layers by 0.04 eV (2.9%), where the percentages are of those energies' mean size.", "series": ["Thermal ALD on Ni₂Al₃(10-11) with Al(CH3CH(CH2)CH3)3, in which the metal's precursor changes", "Thermal ALD on Ni₂Al₃(10-11) from Ni(CH2CHCH2)Cp, in which the co-reactant changes", "Thermal ALD from Ni(CH2CHCH2)Cp and Al(CH3CH(CH2)CH3)3, in which the film or its face changes"], "conditions": "Ni(CH2CHCH2)Cp at 10 Pa for 2 s, then Al(CH3CH(CH2)CH3)3 at 100 Pa for 10 s, each followed by 5 s in vacuum.", "method": {"slab": "The slab was cut from the crystal at rev-vdW-DF2's lattice (a = 4.023, c = 4.895 Å), and is 8.5 Å thick, with its lowest 56% of atoms held and Al outermost. In rev-vdW-DF2 it had the lowest surface energy of 27 endings of 9 low-index faces that aren't polar, each in its smallest cell, at chemical potentials midway between those of the film's equilibria with its two neighbouring solids.", "dft": "Plane-wave PAW DFT in our DFT code. Each adsorbed fragment and each step was calculated alone on a slab about 11 to 14 Å wide. Learned potentials proposed poses and paths, and rev-vdW-DF2 gave the structures and the adsorbates' harmonic vibrations. r²SCAN+rVV10, optB88-vdW and RPBE are single points on those. optB88-vdW is close kin to rev-vdW-DF2, so their agreement shows little. RPBE has no dispersion, and can leave a molecule unbound on those structures, which acts as a false barrier to its landing, so its kinetics means little for bulky precursors.", "network": "The steps were listed by rule: the loss of each ligand, the scissions of small fragments, chosen transfers of H and of ligands, and the ways to volatile products. A step outside that list may be faster. A metal complex or silane that any of our cycles doses is taken only in the pose in which it lands, even where a step makes it on the face. Some have a form that is lower by 0.2 to about 2 eV, so such a step can be far too slow. A larger ligand breaks down only by the one or two routes that a rough search with the learned potential PET-MAD found easiest, and takes H in one order. That choice matters: for one Ru precursor, adding other cycles' carbon fragments cut the growth 7 to 600 times, and the precursor's own deposition thousands of times. The co-reactant by itself runs on all this cycle's steps, which depend on the precursor's ligands, so its own deposit, and whether growth counts as self-limited, can differ greatly between cycles on one face.", "rates": "Harmonic transition-state theory, on the adsorbates' own modes less a saddle's lowest, with those under 50 cm⁻¹ raised to that, and ideal gases with their full entropy. There's no tunnelling, and equivalent paths count once. Diffusion and a molecule's landing in its adsorbed state are assumed to have no barrier. An atom joins or leaves a solid, with no barrier, as a bare adatom. On a flat face a lone one usually lies well above the solid, so the last ligand may leave more easily at a real step or island. A metal atom can also do so with one of the face's O, as at a kink, and in a further run with one halogen. Either can give etching, which may or may not be real. Where DFT's layers of a compound film's own elements, or of Al or Zn, gather into islands, atoms also pass straight between those and the solids, which can speed etching as well as growth, though a step's values are a lone adatom's. Other atoms first have to leave theirs.", "simulation": "Our own mean-field rate equations, with 15 sites a nm² and nothing fitted to measurements, ran from the clean face for up to 100 cycles. Residues can go on building up for thousands, so even a growth that isn't marked as still changing may later fall, or stop. By-products never return, one with a metal, Si or B but no C or H leaves no faster than its vapour pressure in that functional allows (where it isn't also a reactant, and the calculated solids and 100 Pa of O2 can make it up; RPBE's is often many powers of ten above the others', and can give false etching), and the face keeps its structure. In a cycle, residues stay on top and block the face, and a solid that their chemical potentials favour is only noted. The precursor was also run by itself, on the steps that all its cycles on this face share, and once more with its metal's carbides, nitrides, oxides and phosphides free to grow and one atomic layer of the film within reach. Any carbon of its own can also become graphite, with no barrier, in a third such run, and in no other. In those three its own O, and its N except on a nitride, are crowded as its other fragments are. No other solid has a surface of its own, so the model can miss the growth of an oxide that ends a real window. The cycles ended sooner only where they repeated exactly, or were very slow to integrate. Any others are marked as still changing if their deposit varied by over 5% plus 0.005 atoms a nm² in the last 30, unless they swing. A swing's mean can depend on the time steps. The metal and each calculated compound of the film's two elements can grow, with no barrier to nucleation or to mixing, though a bare metal atom reaches a compound only through its pure solid, and one atomic layer of the earlier film can react in each cycle, or in the whole of a reactant's run by itself. Many windows rest on that depth. Bare foreign adatoms that are under 1e-20 a site name no solid, unless the face also holds islands of them, or bare carbon chains.", "crowding": "A fragment's binding weakens as in DFT's layers of it, or of one with the same two or more atoms other than H, and steeply beyond the densest, which a small cell can make too sharp for a large ligand. Any other, and NH3, is raised by the layer's spreading pressure times its van der Waals footprint, and if it's volatile by at most its binding. Any attraction in DFT's layers is left out, unless single atoms gather into islands. A gas with a calculated vapour pressure counts as volatile above 1e-4 Pa, a sharp switch that can itself start or stop the growth. Only this cycle's own layers lend their curves, so another cycle on this face may crowd the same fragment differently. A molecule that may lie on top of the layer takes almost no room, so one that evaporates slowly can pile up past a layer. A metal complex's saddle is raised as its reactants are, and any other by the mean of its two sides. There are no hydrogen bonds between unlike species, so NH3 and H2O are hindered too much. In 5678 of our rev-vdW-DF2 calculations of a fragment or a saddle in a layer of another, made after this rule was chosen, the mean rise was 0.52 eV, and 0.80 eV by this rule, whose mean error was 0.50 eV (77% of the rises' mean size). 40% of those layers were of O, CO, Cl or F, and 75% on pure metals. A full layer can jam, since a step's products need their whole size in it, which can give a false lack of growth. Growth can be very sensitive to those sizes: making one residue 7% smaller cut one cycle's a hundredfold, and giving fragments that differ only in H their own sizes, in place of one, moved some onsets by over 200 K, in several functionals alike. The model also assumes that H crowds only H, that bare metal atoms crowd only each other, that a co-reactant's own O, N, halogen, Si, B, Al or Zn species crowd only each other (but for O beside a halide or oxide precursor), and that all the rest crowd each other. In DFT's layers those groups do crowd each other. The assumption stands in for a real layer's defects and for reactions on top of it, so the groups' amounts can add up to more than a real face holds. One further run has a single group. Where a layer was calculated in two cells, and its lone fragment binds more strongly in the wider one than in the narrower, that gain is left out, as is any smaller repulsion."}, "checks_against_measurements": ["This model missed our pass mark against published processes (70% of each outcome right, and temperatures within 50 K, better than guessing their median and 75% in order). So did an earlier version, whose cases guided its changes. It ran at its own doses, on flat faces, and is fitted to no case, but wasn't built blind to any. Growth counted, self-limited or not, at any temperature that the paper tried, unless one foreign solid stayed favoured. The figures are rev-vdW-DF2's. Its new cases are too few for a pass. Of 6 processes that grew the metal, it grew it in 3, but all of those are just old cases with one more dose. In 6 that grew an oxide or a nitride, it grew no metal, but nothing else either. For 7 precursors, its temperatures of decomposition were a mean 219 K from the published ones (42% of the absolute temperature; +162 K with its sign), or 120 K (23%; +40 K) if their carbon can become graphite, against 85 K for guessing their median. Many of the published ones are only upper bounds, and one is disputed. On the old cases, which are no test of the changes, it grew the metal in 19 of the 24 that did (RPBE in 4, and rev-vdW-DF2 in 2 if every adsorbate crowds every other), and wrongly in 3 of the 11 that didn't. It was off by 78 K (16%; +58 K) in 18 lowest reported temperatures of growth, against 47 K for guessing, and by 267 K (50%; +255 K) in 8 of decomposition, or 126 K (24%; +37 K) with graphite, against 86 K. Temperatures outside 50 to 650 °C count as those ends, and without graphite 9 of the 15 precursors didn't decompose below 650 °C. Most of the processes that grew the metal burn the ligands of Ru, Rh or Ir, and none confirms the model's growth from a chloride, or of a silicide or an aluminide.", "The model also missed our pass mark on published processes for Co, Cu, Ni, Pt, W and four nitrides, with no silicide or aluminide among them. They were listed beforehand, but the model was then changed after runs on closely related cycles, and a few weren't calculated. In rev-vdW-DF2 it grew the metal in 13 of 15 that did (7 if every adsorbate crowds every other, and 4 in RPBE), though two of those were only a Cu precursor's own decomposition. The count stayed at 13 until more of nitrogen's steps were added, which made it 14, but that came after these results had been seen, so the gain is no test. It grew the metal in just 2 of 12 more that had been set aside as poorer tests. It grew a conducting nitride in 2 of 10 that did, and only from 450 °C. Of 28 that gave an oxide, another nitride or nothing, it wrongly grew the conductor in 11 (4 with that crowding), and nothing in 14. With O₂ or O₃ as the only co-reactant, all 12 processes of Co, Cu, Ni and W really gave oxides, but it gave the metal in 7. It was off by a mean 122 K (23% of the absolute temperature; +89 K with its sign) in 11 lowest reported temperatures of growth, most of all on the nitrides, against 79 K for guessing their median. In 11 temperatures of decomposition, many only bounds and none on Cu or Ni, it was off by 264 K (51%; +264 K), or 135 K (26%; +84 K) with graphite, against 66 K. Those figures count as 650 °C the 2 that didn't grow below that, and the 7 that didn't decompose (1 with graphite).", "Against the tabulated enthalpies of 26 whole reactions of 12 precursors (halides, carbonyls and RuO₄), for each molecule of precursor, the mean absolute error was 1.57 eV (47% of the mean size) in rev-vdW-DF2, 1.59 (47%) in r²SCAN+rVV10, 1.94 (57%) in optB88-vdW and 1.76 (52%) in RPBE. Every one was too far uphill in every method, so the methods' spread doesn't show this error. VASP repeated three of them in all but RPBE, and was a further 0.05 to 0.36 eV uphill (2% to 13% of the error). In rev-vdW-DF2, 93 differences between them of over 0.3 eV (5.1 on average) were 15% off, and 95% had the right sign. So rev-vdW-DF2 missed our pass mark (0.5 eV and 15%). For 3 that burn two precursors' ligands, the mean absolute error was 5.53 eV (8.9% of the mean size) in rev-vdW-DF2, 4.46 (7.1%) in r²SCAN+rVV10, 5.67 (9.1%) in optB88-vdW and 4.88 (7.8%) in RPBE. So rev-vdW-DF2 missed our pass mark (the same).", "Against 15 barriers of small molecules on Ru, Rh, Ir and NiAl, derived from measurements (three are those of functionals that match molecular beams, one of them RPBE), the mean absolute error was 0.41 eV (46% of the mean size) in rev-vdW-DF2, 0.50 (55%) in r²SCAN+rVV10, 0.35 (39%) in optB88-vdW and 0.16 (18%) in RPBE. On average rev-vdW-DF2 put the 7 from the gas 0.56 eV (77%) too low, the 5 splittings on the surface 0.29 eV (31%) too low and the 3 recombinations 0.28 eV (22%) too high. In rev-vdW-DF2, 29 differences between them of over 0.2 eV (0.87 on average) were 58% off, and 86% had the right sign. So rev-vdW-DF2 missed our pass mark (0.2 eV and 25%, with differences under 50% off and 85% right in sign). RPBE met it. Trends between faces are barely tested. No measured case had a halogen, a precursor or a large ligand, or was on Mo or a silicide.", "Against 9 binding energies of H, O and small molecules on Ru, Rh and Ir, derived from measurements, the mean absolute error was 0.33 eV (29% of the mean size) in rev-vdW-DF2, 0.49 (43%) in r²SCAN+rVV10, 0.33 (29%) in optB88-vdW and 0.29 (25%) in RPBE. In rev-vdW-DF2, all of them were too strong. RPBE's error is mostly that of NH₃ and two alkanes, which it binds too weakly or not at all. In rev-vdW-DF2, 7 differences between them of over 0.2 eV (0.61 on average) were 25% off, and 100% had the right sign. So rev-vdW-DF2 missed our pass mark (0.2 eV and 25%, with differences under 50% off and 85% right in sign). Trends between faces are barely tested. No measured case had a halogen, a precursor or a large ligand, or was on Mo or a compound."], "this_network": {"fragments": 69, "steps": {"with a saddle": 95, "with no saddle on their lowest proposed path": 1, "with an estimated top": 3}, "layers": 12}, "how_steps_are_given": "All are for the bare face, and count from reactants that lie apart, so crowding changes them. A rate is the constant times each reactant's coverage, and a landing's is for one site at its dose's pressure. The bonds and the prefactor are rev-vdW-DF2's, and the prefactor goes with the electronic barrier at 300 °C. The lists of fastest steps rank only scissions, chosen transfers and desorption, and not additions or most other reverse steps, which may be faster.", "cycle": {"simulation": "rev-vdW-DF2's at 400 °C", "outcome": "no growth of Ni2Al3, with solid C favoured; the co-reactant by itself, from the clean face, goes on depositing its own metal", "route": "A closed route for one unit of film, which doesn't run at any useful rate. It's pieced together from the commonest steps in any of that simulation's cycles, with a preference for taking up a co-reactant and for ordinary by-products.", "net": {"reaction": "7 Al(CH3CH(CH2)CH3)3(g) + 2 Ni(CH2CHCH2)Cp(g) → Ni2Al3(s) + 2 Al(CH3CH(CH2)CH3)2(CH2CHCH2)(g) + 2 AlCp(g) + 17 CH3C(CH2)CH3(g) + 17/2 H2(g)", "electronic energy, and free energy at 200, 300 and 400 °C with each gas at 1 bar, in eV": {"rev-vdW-DF2": [9.02, -7.78, -10.77, -13.76], "r²SCAN+rVV10": [10.96, -5.84, -8.83, -11.82], "optB88-vdW": [9.34, -7.46, -10.45, -13.44], "RPBE": [5.41, -11.4, -14.38, -17.38]}, "agreement": "The functionals agree on the sign at 300 °C, where they differ by up to 5.55 eV, or 50% of its mean size.", "by_other_methods": {"about": "Enthalpy at 298 K, partly from measurement. The gases and the solid's free atoms are in each method, in Gaussians, with rev-vdW-DF2's vibrations. The atoms condense by their elements' measured enthalpies of sublimation (CRC Handbook, 2000), and a compound forms from its elements in rev-vdW-DF2. It has no spin–orbit coupling, whose lowering of a heavy atom would put deposition further downhill. No rate or simulation uses it. Against the tabulated enthalpies of 12 reductions of gaseous halides and oxides by H₂, the mean absolute error was 0.46 eV (20% of the mean size) in ωB97M-V, 0.55 (23%) in ωB97M(2) and 0.35 (15%) in CCSD(T). So ωB97M-V missed our pass mark (0.5 eV and 15%). On the 26 reactions by which the slabs' methods were checked, the mean absolute error was 0.72 eV (21% of the mean size) in ωB97M-V, 0.85 (25%) in ωB97M(2) and 0.32 (9.4%) in CCSD(T). On the 3 that burn ligands, the mean absolute error was 1.68 eV (2.7% of the mean size) in ωB97M-V, 1.68 (2.7%) in ωB97M(2) and 0.32 (2.1%) in CCSD(T) (on the 1 that gave a value). No scored case had Rh or Ir. The double hybrid ωB97M(2) can break down on Ni and Co complexes: it gives 4.0 eV for Ni(CO)4 → Ni + 4 CO, over twice CCSD(T)'s 1.9. No scored case had Co.", "enthalpy_at_25_°C_eV": {"CCSD(T)": 9.07, "ωB97M-V": 7.53, "ωB97M(2)": 11.48}}}, "doses": [{"dose": "Ni(CH2CHCH2)Cp", "sum": "4 Al(s) + 2 Ni(CH2CHCH2)Cp(g) + 3 Al* → Ni2Al3(s) + 2 AlCp(g) + 2 Al(CH2CHCH2)*", "steps": [{"step": "Ni(CH2CHCH2)Cp(g) → Ni(CH2CHCH2)(Cp)*", "times": "2", "rev-vdW-DF2": [-1.16, 0.0, 3.8, 3.8, 3.7], "r²SCAN+rVV10": [-1.26, 0.0, 3.8, 3.8, 3.7], "optB88-vdW": [-1.27, 0.0, 3.8, 3.8, 3.7], "RPBE": [-0.37, 0.0, 3.1, 2.6, 2.2]}, {"step": "Ni(CH2CHCH2)(Cp)* → Ni(Cp)* + CH2CHCH2*", "times": "2", "rev-vdW-DF2": [-3.51, 0.29, 9.8, 10.3, 10.7], "r²SCAN+rVV10": [-3.61, 0.4, 8.7, 9.4, 9.9], "optB88-vdW": [-3.54, 0.31, 9.6, 10.2, 10.6], "RPBE": [-3.1, 0.65, 6.0, 7.2, 8.0], "bonds_at_the_saddle": "Ni–C 2.21 Å", "log10_prefactor": 12.9}, {"step": "Ni(Cp)* → Ni* + (Cp)*", "times": "2", "rev-vdW-DF2": [0.71, 1.43, -2.2, 0.2, 2.0], "r²SCAN+rVV10": [1.11, 1.73, -5.3, -2.4, -0.2], "optB88-vdW": [0.59, 1.36, -1.5, 0.8, 2.5], "RPBE": [0.89, 1.75, -5.6, -2.6, -0.4], "bonds_at_the_saddle": "Ni–C 2.28 Å", "log10_prefactor": 12.8}, {"step": "Al(s) → Al*", "times": "4", "reaction_energy_eV": {"rev-vdW-DF2": -0.08, "r²SCAN+rVV10": 0.0, "optB88-vdW": -0.17, "RPBE": -0.1}}, {"step": "Al* + (Cp)* → Al(Cp)*", "times": "2", "rev-vdW-DF2": [0.81, 2.4, 4.5, 5.9], "r²SCAN+rVV10": [0.78, 2.4, 4.4, 5.8], "optB88-vdW": [0.85, 1.06, 2.3, 4.3, 5.8], "RPBE": [0.25, 0.9, 4.0, 5.7, 7.0], "bonds_at_the_saddle": "Al–C 2.46 Å", "log10_prefactor": 13.7}, {"step": "Al(Cp)* → AlCp(g)", "times": "2", "rev-vdW-DF2": [1.69, 1.69, -1.4, 1.5, 3.6], "r²SCAN+rVV10": [1.94, 1.94, -4.0, -0.6, 1.7], "optB88-vdW": [1.69, 1.69, -1.4, 1.6, 3.6], "RPBE": [1.34, 1.34, 2.4, 4.6, 6.2], "log10_prefactor": 16.4}, {"step": "Al* + CH2CHCH2* → Al(CH2CHCH2)*", "times": "2", "rev-vdW-DF2": [0.68, -0.8, 1.6, 3.3], "r²SCAN+rVV10": [0.66, 1.48, -2.9, -0.1, 1.8], "optB88-vdW": [0.7, 1.3, -0.9, 1.5, 3.2], "RPBE": [0.65, 1.39, -1.9, 0.7, 2.5], "bonds_at_the_saddle": "Al–C 3.66 Å", "log10_prefactor": 12.9}, {"step": "Ni* → Ni(s)", "times": "2", "reaction_energy_eV": {"rev-vdW-DF2": 0.06, "r²SCAN+rVV10": -0.2, "optB88-vdW": 0.13, "RPBE": 0.2}}, {"step": "2/3 Ni(s) + Al* → 1/3 Ni2Al3(s)", "times": "3", "reaction_energy_eV": {"rev-vdW-DF2": -0.96, "optB88-vdW": -0.91, "RPBE": -0.89}}]}, {"dose": "Al(CH3CH(CH2)CH3)3", "sum": "7 Al(CH3CH(CH2)CH3)3(g) + 2 Al(CH2CHCH2)* → 4 Al(s) + 2 Al(CH3CH(CH2)CH3)2(CH2CHCH2)(g) + 3 Al* + 17 CH3C(CH2)CH3(g) + 17/2 H2(g)", "steps": [{"step": "Al(CH3CH(CH2)CH3)3(g) → Al(CH3CH(CH2)CH3)3*", "times": "7", "rev-vdW-DF2": [-1.48, 0.0, 4.8, 4.7, 4.7], "r²SCAN+rVV10": [-1.59, 0.0, 4.8, 4.7, 4.7], "optB88-vdW": [-1.57, 0.0, 4.8, 4.7, 4.7], "RPBE": [0.3, 0.3, -4.6, -3.9, -3.4]}, {"step": "Al(CH3CH(CH2)CH3)3* → Al(CH3CH(CH2)CH3)2* + CH3CH(CH2)CH3*", "times": "7", "rev-vdW-DF2": [-0.86, 0.03, 12.5, 12.5, 12.5], "r²SCAN+rVV10": [-0.91, 0.06, 12.1, 12.3, 12.3], "optB88-vdW": [-0.84, 0.03, 12.5, 12.5, 12.6], "RPBE": [-1.04, 0.01, 12.7, 12.7, 12.7], "bonds_at_the_saddle": "Al–C 2.47 Å", "log10_prefactor": 12.8}, {"step": "Al(CH3CH(CH2)CH3)2* → Al(CH3CH(CH2)CH3)* + CH3CH(CH2)CH3*", "times": "7", "rev-vdW-DF2": [-0.65, 0.12, 11.0, 11.2, 11.4], "r²SCAN+rVV10": [-0.63, 0.15, 10.7, 11.0, 11.2], "optB88-vdW": [-0.69, 0.11, 11.1, 11.3, 11.5], "RPBE": [-0.82, 0.0, 12.4, 12.4, 12.4], "bonds_at_the_saddle": "Al–C 2.50 Å", "log10_prefactor": 12.3}, {"step": "Al(CH3CH(CH2)CH3)* → Al* + CH3CH(CH2)CH3*", "times": "7", "rev-vdW-DF2": [-0.24, 0.86, 3.9, 5.4, 6.6], "r²SCAN+rVV10": [-0.2, 0.96, 2.8, 4.6, 5.8], "optB88-vdW": [-0.24, 0.92, 3.2, 4.9, 6.1], "RPBE": [-0.1, 1.02, 2.2, 4.1, 5.4], "bonds_at_the_saddle": "Al–C 2.48 Å", "log10_prefactor": 13.0}, {"step": "Al(CH2CHCH2)* + CH3CH(CH2)CH3* → Al(CH3CH(CH2)CH3)(CH2CHCH2)*", "times": "2", "rev-vdW-DF2": [0.2, 0.9, 2.5, 4.2, 5.3], "r²SCAN+rVV10": [0.12, 0.99, 1.5, 3.4, 4.7], "optB88-vdW": [0.22, 0.88, 2.7, 4.4, 5.5], "RPBE": [0.22, 1.04, 1.0, 3.0, 4.3], "bonds_at_the_saddle": "Al–C 2.80 Å", "log10_prefactor": 12.1}, {"step": "Al(CH3CH(CH2)CH3)(CH2CHCH2)* + CH3CH(CH2)CH3* → Al(CH3CH(CH2)CH3)2(CH2CHCH2)*", "times": "2", "rev-vdW-DF2": [0.54, 0.87, 2.9, 4.5, 5.7], "r²SCAN+rVV10": [0.57, 0.9, 2.5, 4.2, 5.4], "optB88-vdW": [0.52, 0.88, 2.7, 4.4, 5.6], "RPBE": [0.7, 1.09, 0.5, 2.6, 4.0], "bonds_at_the_saddle": "Al–C 2.59 Å", "log10_prefactor": 12.1}, {"step": "Al(CH3CH(CH2)CH3)2(CH2CHCH2)* → Al(CH3CH(CH2)CH3)2(CH2CHCH2)(g)", "times": "2", "rev-vdW-DF2": [2.44, 2.44, -6.4, -1.9, 1.3], "r²SCAN+rVV10": [2.54, 2.54, -7.5, -2.8, 0.5], "optB88-vdW": [2.53, 2.53, -7.4, -2.7, 0.6], "RPBE": [0.79, 0.79, 11.1, 12.6, 13.1], "log10_prefactor": 19.5}, {"step": "CH3CH(CH2)CH3* → CH3C(CH2)CH3* + H*", "times": "17", "rev-vdW-DF2": [-0.17, 0.89, 4.6, 6.1, 7.2], "r²SCAN+rVV10": [-0.14, 0.95, 4.0, 5.6, 6.7], "optB88-vdW": [-0.22, 0.88, 4.8, 6.2, 7.3], "RPBE": [-0.02, 0.94, 4.1, 5.7, 6.8], "bonds_at_the_saddle": "C–H 2.06 Å", "log10_prefactor": 14.0}, {"step": "CH3C(CH2)CH3* → CH3C(CH2)CH3(g)", "times": "17", "rev-vdW-DF2": [1.48, 1.48, 2.0, 4.7, 6.6], "r²SCAN+rVV10": [1.55, 1.55, 1.3, 4.1, 6.1], "optB88-vdW": [1.56, 1.56, 1.3, 4.1, 6.0], "RPBE": [0.64, 0.64, 11.0, 12.1, 12.9], "log10_prefactor": 17.8}, {"step": "2 H* → H2*", "times": "17/2", "rev-vdW-DF2": [0.8, 2.4, 4.2, 5.6], "r²SCAN+rVV10": [0.92, 1.19, 0.9, 3.0, 4.5], "optB88-vdW": [0.87, 1.13, 1.5, 3.5, 5.0], "RPBE": [0.73, 2.3, 4.2, 5.6], "bonds_at_the_saddle": "H–H 0.92 Å", "log10_prefactor": 13.4}, {"step": "H2* → H2(g)", "times": "17/2", "rev-vdW-DF2": [0.05, 0.05, 11.5, 11.4, 11.3], "r²SCAN+rVV10": [0.05, 0.05, 11.5, 11.4, 11.3], "optB88-vdW": [0.06, 0.06, 11.3, 11.3, 11.2], "RPBE": [-0.01, 0.0, 12.1, 11.9, 11.8], "log10_prefactor": 11.8}, {"step": "Al* → Al(s)", "times": "4", "reaction_energy_eV": {"rev-vdW-DF2": 0.08, "r²SCAN+rVV10": 0.0, "optB88-vdW": 0.17, "RPBE": 0.1}}]}]}, "competing_reactions": {"fastest_steps_of_each_reactant_and_ligand": {"Ni(CH2CHCH2)(Cp)*": [{"step": "Ni(CH2CHCH2)(Cp)* → Ni(cyclo[CCHCHCHCH])(CH2CHCH2)* + H*", "note": "Its top isn't a converged saddle, but is held where a learned potential's was.", "rev-vdW-DF2": [-2.56, 0.03, 12.1, 12.1, 12.1], "r²SCAN+rVV10": [-2.62, 0.09, 11.5, 11.6, 11.7], "optB88-vdW": [-2.61, 0.02, 12.1, 12.2, 12.2], "RPBE": [-1.93, 0.24, 9.9, 10.3, 10.6], "log10_prefactor": 12.4}, {"step": "Ni(CH2CHCH2)(Cp)* → Ni(Cp)* + CH2CHCH2*", "values": "as above"}, {"step": "Ni(CH2CHCH2)(Cp)* → Ni(CH2CHCH)(Cp)* + H*", "rev-vdW-DF2": [-2.32, 0.53, 8.1, 9.0, 9.6], "r²SCAN+rVV10": [-2.32, 0.6, 7.4, 8.4, 9.1], "optB88-vdW": [-2.44, 0.56, 7.8, 8.7, 9.4], "RPBE": [-1.79, 0.62, 7.2, 8.3, 9.0], "bonds_at_the_saddle": "C–H 1.65 Å", "log10_prefactor": 13.7}, {"step": "Ni(CH2CHCH2)(Cp)* → Ni(CH2CHCH2)Cp(g)", "rev-vdW-DF2": [1.16, 1.16, 5.3, 7.4, 8.8], "r²SCAN+rVV10": [1.26, 1.26, 4.2, 6.4, 8.0], "optB88-vdW": [1.27, 1.27, 4.2, 6.4, 8.0], "RPBE": [0.37, 0.37, 13.0, 13.1, 13.1], "log10_prefactor": 17.6}], "Al(CH3CH(CH2)CH3)3*": [{"step": "Al(CH3CH(CH2)CH3)3* → Al(CH3CH(CH2)CH3)2* + CH3CH(CH2)CH3*", "values": "as above"}, {"step": "Al(CH3CH(CH2)CH3)3* → Al(CH3CH(CH2)CH3)3(g)", "rev-vdW-DF2": [1.48, 1.48, 3.4, 6.1, 7.9], "r²SCAN+rVV10": [1.59, 1.59, 2.2, 5.1, 7.1], "optB88-vdW": [1.57, 1.57, 2.4, 5.3, 7.2], "RPBE": [-0.3, 0.0, 13.0, 13.1, 13.1], "log10_prefactor": 19.1}], "CH2CHCH2*": [{"step": "CH2CHCH2* → CH2CHCH* + H*", "rev-vdW-DF2": [0.15, 1.32, 1.0, 3.2, 4.8], "r²SCAN+rVV10": [0.07, 1.4, 0.2, 2.6, 4.2], "optB88-vdW": [0.13, 1.33, 1.0, 3.2, 4.8], "RPBE": [0.14, 1.32, 1.0, 3.2, 4.8], "bonds_at_the_saddle": "C–H 1.60 Å", "log10_prefactor": 14.8}], "(Cp)*": [{"step": "(Cp)* → cyclo[CCHCHCHCH]* + H*", "rev-vdW-DF2": [0.04, 1.57, -2.0, 0.7, 2.6], "r²SCAN+rVV10": [0.0, 1.54, -1.6, 1.0, 2.9], "optB88-vdW": [-0.01, 1.61, -2.4, 0.3, 2.3], "RPBE": [-0.03, 1.7, -3.4, -0.5, 1.6], "bonds_at_the_saddle": "C–H 1.53 Å", "log10_prefactor": 14.5}, {"step": "(Cp)* → CHCHCHCHCH*", "rev-vdW-DF2": [0.2, 1.62, -3.2, -0.3, 1.7], "r²SCAN+rVV10": [0.08, 1.6, -3.1, -0.2, 1.8], "optB88-vdW": [0.13, 1.63, -3.4, -0.4, 1.7], "RPBE": [0.31, 1.69, -4.0, -1.0, 1.2], "bonds_at_the_saddle": "C–C 2.15 Å", "log10_prefactor": 13.9}], "CH3CH(CH2)CH3*": [{"step": "CH3CH(CH2)CH3* → CH3C(CH2)CH3* + H*", "values": "as above"}]}, "the_precursor_alone": {"gases_given_off_less_taken_up_per_nm2": {"H2(g)": 5.0, "C2H2(g)": 0.44, "CH3CHCH2(g)": 0.12, "AlCp(g)": 0.06}, "left_on_each_nm2": {"cyclo[CCCHCHCH]*": 2.6, "CHCHCH*": 0.87, "CHCHCHCH*": 0.64, "Al(CH2CHCH2)*": 0.22, "CHCHCC*": 0.12, "CH2CCH*": 0.11}, "one_of_its_routes": "Ni2Al3(s) + Ni(CH2CHCH2)Cp(g) → 3 NiAl(s) + cyclo[CCCHCHCH]* + CHCHCH* + 2 H2(g)", "steps": [{"step": "Ni(CH2CHCH2)Cp(g) → Ni(CH2CHCH2)(Cp)*", "values": "as above"}, {"step": "Ni(CH2CHCH2)(Cp)* → Ni(cyclo[CCHCHCHCH])(CH2CHCH2)* + H*", "values": "as above"}, {"step": "Ni(cyclo[CCHCHCHCH])(CH2CHCH2)* → Ni(CH2CHCH2)* + cyclo[CCHCHCHCH]*", "rev-vdW-DF2": [0.42, 8.8, 9.5, 10.1], "r²SCAN+rVV10": [-0.23, 7.8, 8.7, 9.3], "optB88-vdW": [-0.3, 0.34, 9.7, 10.3, 10.7], "RPBE": [-0.46, 0.34, 9.7, 10.2, 10.6], "bonds_at_the_saddle": "Ni–C 3.25 Å", "log10_prefactor": 13.2}, {"step": "cyclo[CCHCHCHCH]* → cyclo[CCCHCHCH]* + H*", "rev-vdW-DF2": [-0.36, 1.36, 0.0, 2.3, 3.9], "r²SCAN+rVV10": [-0.53, 1.3, 0.6, 2.8], "optB88-vdW": [-0.41, 1.38, -0.2, 2.1, 3.7], "RPBE": [-0.24, 1.52, -1.7, 0.9], "bonds_at_the_saddle": "C–H 1.65 Å", "log10_prefactor": 14.2}, {"step": "Ni(CH2CHCH2)* → Ni* + CH2CHCH2*", "rev-vdW-DF2": [0.06, 0.85, 3.9, 6.5], "r²SCAN+rVV10": [0.36, 1.11, 1.1, 3.1, 4.6], "optB88-vdW": [-0.05, 0.74, 5.0, 7.3], "RPBE": [0.15, 0.87, 3.6], "bonds_at_the_saddle": "Ni–C 3.35 Å", "log10_prefactor": 12.9}, {"step": "CH2CHCH2* → CH2CHCH* + H*", "values": "as above"}, {"step": "CH2CHCH* → CHCHCH* + H*", "rev-vdW-DF2": [-0.25, 1.1, 4.8, 6.1], "r²SCAN+rVV10": [-0.31, 1.26, 1.3, 3.4, 4.9], "optB88-vdW": [-0.31, 1.07, 3.4, 5.1, 6.3], "RPBE": [-0.08, 1.21, 1.9, 3.9, 5.3], "bonds_at_the_saddle": "C–H 1.71 Å", "log10_prefactor": 14.5}, {"step": "2 H* → H2*", "times": "2", "values": "as above"}, {"step": "H2* → H2(g)", "times": "2", "values": "as above"}, {"step": "Ni* → Ni(s)", "values": "as above"}, {"step": "Ni2Al3(s) → 2 NiAl(s) + Al*", "reaction_energy_eV": {"rev-vdW-DF2": 0.41, "r²SCAN+rVV10": 0.47, "optB88-vdW": 0.44, "RPBE": 0.33}}, {"step": "1/3 Ni(s) + Al* → 1/3 NiAl3(s)", "times": "3", "reaction_energy_eV": {"rev-vdW-DF2": -0.47, "r²SCAN+rVV10": -0.54, "optB88-vdW": -0.41, "RPBE": -0.43}}, {"step": "1/2 NiAl3(s) → 1/2 NiAl(s) + Al*", "times": "2", "reaction_energy_eV": {"rev-vdW-DF2": 0.09, "r²SCAN+rVV10": 0.14, "optB88-vdW": 0.04, "RPBE": 0.05}}]}, "by_thermodynamics": {"about": "Each reactant's most favourable overall reaction by itself or with the film, whatever its rate, among the calculated solids and this network's gases, by rev-vdW-DF2's free energy at 300 °C.", "Ni(CH2CHCH2)Cp": {"reaction": "Ni2Al3(s) + Ni(CH2CHCH2)Cp(g) → 3 NiAl(s) + 11/2 C(s) + 5/2 CH4(g)", "electronic energy, and free energy at 200, 300 and 400 °C with each gas at 1 bar, in eV": {"rev-vdW-DF2": [-5.21, -6.0, -6.15, -6.29], "r²SCAN+rVV10": [-5.39, -6.18, -6.33, -6.47], "optB88-vdW": [-5.21, -6.0, -6.15, -6.29], "RPBE": [-4.42, -5.21, -5.36, -5.5]}, "agreement": "The functionals agree on the sign at 300 °C, where they differ by up to 0.97 eV, or 16% of its mean size."}, "Al(CH3CH(CH2)CH3)3": {"reaction": "Al(CH3CH(CH2)CH3)3(g) → 1/4 Al4C3(s) + 9/2 C(s) + 27/4 CH4(g)", "electronic energy, and free energy at 200, 300 and 400 °C with each gas at 1 bar, in eV": {"rev-vdW-DF2": [-2.94, -6.81, -7.52, -8.21], "r²SCAN+rVV10": [-3.08, -6.95, -7.65, -8.34], "optB88-vdW": [-2.96, -6.83, -7.54, -8.23], "RPBE": [-3.07, -6.94, -7.64, -8.34]}, "agreement": "The functionals agree on the sign at 300 °C, where they differ by up to 0.13 eV, or 2% of its mean size."}}, "decomposition_in_the_gas": {"method": "Single points in Gaussian bases in our DFT code, on PBE0-D3(BJ) structures, for the single steps that a search with the learned potential OrbMol-v2 found likeliest. Saddles have transition-state theory's rates, and bonds that break without one a ceiling, from rejoining at every collision. The rates are for 10 Pa of the vapour in 100 Pa of N2, and are forward ones alone, so less is lost where the products rejoin. Surfaces, chains and routes of several steps aren't counted, and can be far faster. Against 5 measured rates of silanes' and aluminium alkyls' eliminations at high pressure, the rates were off by a mean factor of 18.1 in ωB97M-V, 19.8 in PBE0-D3(BJ) and 86.0 in r²SCAN-D4. As free-energy barriers, in ωB97M-V, 8 differences between them of over 0.2 eV (0.68 on average) were 29% off, and 100% had the right sign. So ωB97M-V missed our pass mark (tenfold, with differences under 50% off and 85% right in sign). No transition metal's rate was checked, nor the slowing at low pressure. These rates aren't in the simulation.", "Ni(CH2CHCH2)Cp": {"fastest_at_400_°C": "Ni(CH2CHCH2)Cp → NiHCp + CH2CCH2", "doubts": ["Some of these results are doubtful; see the notes after them."], "log10 of a ceiling on the calculated channels' forward rate per second at 200, 300 and 400 °C": {"ωB97M-V": [-7.3, -2.6, 0.7], "PBE0-D3(BJ)": [-8.6, -3.6, -0.2], "r²SCAN-D4": [-12.4, -6.8, -2.9], "ωB97M(2)": [-23.1, -15.6, -10.4], "CCSD(T)": [-15.0, -8.9, -4.7]}, "notes_on_the_results": {"doubts": ["The fastest channel, Ni(CH2CHCH2)Cp → NiHCp + CH2CCH2, needs a change of spin, so its real rate may be lower by many powers of ten.", "ωB97M-V's energy of Ni(CH2CHCH2)Cp → NiHCp + CH2CCH2 is 70 kJ/mol below CCSD(T)'s 337 (both electronic), so the main value is unsure.", "The energy of Ni(CH2CHCH2)Cp → NiHCp + CH2CCH2 by ωB97M(2) lies 97 kJ/mol outside the other functionals' 267 to 313 (all electronic). Either side may be wrong."]}}, "Al(CH3CH(CH2)CH3)3": {"fastest_at_400_°C": "Al(CH3CH(CH2)CH3)3 → AlH(CH3CH(CH2)CH3)2 + CH3C(CH2)CH3", "doubts": ["Some of these results are doubtful; see the notes after them."], "log10 of the calculated channels' forward rate per second at 200, 300 and 400 °C": {"ωB97M-V": [1.4, 3.6, 5.1], "PBE0-D3(BJ)": [2.2, 4.3, 5.7], "r²SCAN-D4": [3.6, 5.4, 6.4], "ωB97M(2)": [1.1, 3.3, 4.9], "CCSD(T)": [1.1, 3.3, 4.9]}, "notes_on_the_results": {"doubts": ["This molecule is one of the check's. At 140 °C and high pressure, ωB97M-V's rate for single molecules is 280 times too fast."]}}}}, "simulated_growth": {"about": "Simulated every 25 °C. Growth is the metal's atoms a nm² in the last cycle, and counts from 0.15. It's unlimited, as in chemical vapour deposition, if it's over 30 or if a dose of the precursor by itself still deposits over a quarter as much after 200 to 1,900 s of it, on the shared steps, which lack any traps or routes that this cycle's add. That deposit may then still be changing, by tenfold or more. What one reactant deposits otherwise is named at about that share, and etching is a net loss of the metal. Such rates assume an endless supply of gas. Self-limited growth needn't be saturated, since the cycle may clear the residues that stop a reactant by itself. A window is where growth is self-limited, the metal's share of the deposit is within 9 at.% of the film's, the precursor doesn't go on depositing with its residues, and no foreign solid is named. One is named only if it's favoured at the end of every dose (in unlimited growth, of the precursor's), among the elements and the incomplete set of compounds, nearly all binary, that were calculated. The face also has to hold over one atom a nm² of each of its foreign elements, even if only in whole ligands, so a solid may be favoured within a window too. Of several, the one that gains most for each of its atoms is named, though another may be more stable. All four functionals put every checked deposition from a halide, a carbonyl or RuO4 too far uphill, by about half of its enthalpy's mean size, so a lack of growth, or etching, may be false even where they agree.", "doubt": "Any metal from the precursor by itself grows at this compound face's rates, though it would soon cover the face, so such growth may be false. The precursor's carbon has no sink in the model's main runs, so any that stays shuts the face, and limits the growth by assumption. A lack of deposition by the precursor alone, or a window's upper end, is therefore no sign that it's stable. Only bare C atoms and chains become graphite, so any other fragments can jam the face, and delay that by over 100 K.", "rev-vdW-DF2": {"°C": [100, 150, 200, 250, 300, 350], "Ni in a cycle": [0, 0, 0, 0, 0, 0, 0], "Al in a cycle": [0, 0, 0], "Ni from the precursor alone, with no sink for its carbon": [0.017, 0, 0, 0, 0, 0, -0.011], "Ni from the precursor alone, if its residues can form solids, and its carbon graphite, with no barrier": [0.017, 0, 0, 0, 0, 0, -0.011], "atoms from Al(CH3CH(CH2)CH3)3 alone, in one dose after a long exposure of the clean face": [84, 1900, 28000, 60000, 31, 83, 390000], "still_changing_in_the_last_cycle": "300 and 350 °C", "at_400_°C_where_the_cycles_give_no_growth": {"most_limiting_step": "The face is still slowly filling with C, of which the doses remove less than they bring."}}, "r²SCAN+rVV10": {"°C": [100, 150, 200, 250, 300, 350], "Ni in a cycle": [0, 0, 0, 0, 0, 0, 0], "Al in a cycle": [0, 0, 0, 0, 0], "Ni from the precursor alone, with no sink for its carbon": [0, 0, 0, 0, 0, 0], "Ni from the precursor alone, if its residues can form solids, and its carbon graphite, with no barrier": [0, 0, 0, 0, 0, 0], "atoms from Al(CH3CH(CH2)CH3)3 alone, in one dose after a long exposure of the clean face": [21, 340, 5700, 55000, 95000, 9.9, 22], "at_400_°C_where_the_cycles_give_no_growth": {"most_limiting_step": "The face is still slowly filling with C, of which the doses remove less than they bring."}}, "optB88-vdW": {"outcomes": {"50 °C": "no growth of Ni2Al3; the co-reactant by itself, from the clean face, goes on depositing its own metal", "75 to 100 °C": "no growth of Ni2Al3, with solid Al4C3 favoured; the co-reactant by itself, from the clean face, goes on depositing its own metal", "125 to 450 °C": "no growth of Ni2Al3, with solid C favoured; the co-reactant by itself, from the clean face, goes on depositing its own metal", "475 °C": "the cycles deposit an excess of the co-reactant's metal, with solid C favoured; the co-reactant by itself, from the clean face, goes on depositing its own metal", "500 to 575 °C": "the cycles deposit an excess of the co-reactant's metal, off the film's composition, with solid C favoured; the co-reactant by itself, from the clean face, goes on depositing its own metal"}, "°C": [100, 150, 200, 250, 300, 350], "Ni in a cycle": [0, 0, 0, 0, 0, 0, 0], "Al in a cycle": [0, 0, 0, 0, 0.02], "Ni from the precursor alone, with no sink for its carbon": [0, 0.013, 0, 0, 0, 0, 0], "Ni from the precursor alone, if its residues can form solids, and its carbon graphite, with no barrier": [0, 0.013, 0, 0, 0, 0, 0], "atoms from Al(CH3CH(CH2)CH3)3 alone, in one dose after a long exposure of the clean face": [52, 1000, 13000, 7800, 36, 220, 180000], "still_changing_in_the_last_cycle": "475 °C", "at_400_°C_where_the_cycles_give_no_growth": {"most_limiting_step": "None was found within a few cycles, but making CHCHCHCC* → CHCHCC* + CH* ten times faster both ways helps later. Over the last 20 of 200 more cycles the mean growth is 0.0021 with that haste, and 0.0012 without. No other step was followed so long."}}, "RPBE": {"°C": [100, 150, 200, 250, 300, 350], "Ni in a cycle": [0, 0, 0, 0.0056, 0.0089, 0.012, 0], "Al in a cycle": [0, 0, 0, 0, 0, 0, -0.011], "Ni from the precursor alone, with no sink for its carbon": [0, 0, 0, 0.0058, 0, 0.0056, -0.0099], "Ni from the precursor alone, if its residues can form solids, and its carbon graphite, with no barrier": [0, 0, 0, 0.0058, 0, 0.012, 0], "still_changing_in_the_last_cycle": "250 and 375 to 450 °C", "at_400_°C_where_the_cycles_give_no_growth": {"most_limiting_step": "None was found within a few cycles, but making Al(CH3CH(CH2)CH3)3* → Al(CH3CH(CH2)CH3)2* + CH3CH(CH2)CH3* ten times faster both ways helps later. Over the last 20 of 200 more cycles the mean growth is 2e-06 with that haste, and -1.1e-07 without. No other step was followed so long."}}}, "one_simulated_cycle": {"about": "Only the largest amounts are given.", "doses": [{"dose": "Ni(CH2CHCH2)Cp", "gases_given_off_less_taken_up": {"CH3C(CH2)CH3(g)": 0.07, "H2(g)": 0.036, "Al(CH3CH(CH2)CH3)3(g)": 0.0089}, "left_after_its_purge": {"Al(CH3CH(CH2)CH3)*": 2.8}, "change_in_solids": {"Al(s)": 0.086}}, {"dose": "Al(CH3CH(CH2)CH3)3", "gases_given_off_less_taken_up": {"CH3C(CH2)CH3(g)": 0.32, "H2(g)": 0.16, "Al(CH3CH(CH2)CH3)3(g)": -0.14}, "change_in_solids": {"Al(s)": 0.043}}]}, "simulated_window_up_to_400_°C": {"rev-vdW-DF2": "none", "r²SCAN+rVV10": "none", "optB88-vdW": "none", "RPBE": "none", "agreement": "No functional has one.", "rev-vdW-DF2, if every adsorbate crowds every other": "none"}}